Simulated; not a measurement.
{"formula": "BiIn2Te4", "space_group": "P4/nnc", "property": "infrared spectrum", "method": {"name": "r²SCAN+rVV10, from the harmonic vibrations at Γ and the Born charges, with the response to a field in r²SCAN", "program": "dft", "known_error": "In our tests of r²SCAN on 200 measured infrared and Raman lines of 41 crystals, half of the frequencies were within 1.6% and nine in ten within 7%, soft ones worst, but no intensity was compared with a measurement."}, "notes": ["By symmetry, the optical modes are 4A1g + 4B1g + 5B2g + 12Eg, seen in Raman spectra alone; 5A2u + 11Eu, seen in infrared spectra alone; and 5A1u + 5A2g + 3B1u + 4B2u, seen in neither.", "Only a few kinds of bond are examined in naming a mode's motion, so it may also stretch others.", "The lines are at their harmonic, transverse frequencies. Stability away from Γ wasn't calculated. Intensities are areas, averaged over directions and for a mole of the formula as it's written. A relative one has the largest as 100, and is null where symmetry forbids the line. Brackets give the direction of the field that is absorbed. Only the main shares of the kinetic energy are given.", "The values leave out spin–orbit coupling.", "The remaining notes are on the crystal's structure and ground state.", "Without spin–orbit coupling, the gap in r²SCAN+rVV10 of a compound of Pb, Bi or Po can be far wider than the real one, as it is in PbTe and Bi₂Te₃.", "With spin–orbit coupling a gap in r²SCAN+rVV10 is usually too narrow, so it needn't be nearer the real one than the gap without."], "caution": "The crystal's structure or ground state is in some doubt; see the notes after the results.", "values": {"infrared_active_lines": 16, "strongest_line_cm-1": 85, "its_intensity_km_per_mol": 619, "total_intensity_km_per_mol": 1358, "highest_polar_longitudinal_frequency_cm-1": 197, "lines": [{"frequency_cm-1": 22, "symmetry": "Eg", "relative_intensity": null, "raman_active": true, "kinetic_energy": "Te 49%, Bi 35%, In 17%"}, {"frequency_cm-1": 31, "symmetry": "Eu (⊥ c)", "relative_intensity": 1, "raman_active": false, "kinetic_energy": "Te 58%, In 22%, Bi 20%"}, {"frequency_cm-1": 34, "symmetry": "Eu (⊥ c)", "relative_intensity": 1, "raman_active": false, "kinetic_energy": "Te 50%, In 41%"}, {"frequency_cm-1": 35, "symmetry": "A2g", "relative_intensity": null, "raman_active": false, "kinetic_energy": "Bi 96%"}, {"frequency_cm-1": 39, "symmetry": "Eg", "relative_intensity": null, "raman_active": true, "kinetic_energy": "Te 42%, In 37%, Bi 21%"}, {"frequency_cm-1": 42, "symmetry": "Eg", "relative_intensity": null, "raman_active": true, "kinetic_energy": "Te 45%, In 37%, Bi 18%"}, {"frequency_cm-1": 43, "symmetry": "A2u (∥ c)", "relative_intensity": 0, "raman_active": false, "kinetic_energy": "Bi 78%"}, {"frequency_cm-1": 44, "symmetry": "Eu (⊥ c)", "relative_intensity": 3, "raman_active": false, "kinetic_energy": "Te 47%, In 44%"}, {"frequency_cm-1": 45, "symmetry": "Eg", "relative_intensity": null, "raman_active": true, "kinetic_energy": "Te 62%, Bi 23%, In 15%"}, {"frequency_cm-1": 47, "symmetry": "B2g", "relative_intensity": null, "raman_active": true, "kinetic_energy": "Te 63%, In 37%"}, {"frequency_cm-1": 47, "symmetry": "Eg", "relative_intensity": null, "raman_active": true, "kinetic_energy": "In 51%, Te 47%"}, {"frequency_cm-1": 56, "symmetry": "Eu (⊥ c)", "relative_intensity": 0, "raman_active": false, "kinetic_energy": "Te 45%, Bi 29%, In 26%"}, {"frequency_cm-1": 58, "symmetry": "B2u", "relative_intensity": null, "raman_active": false, "kinetic_energy": "Te 68%, In 32%"}, {"frequency_cm-1": 58, "symmetry": "Eu (⊥ c)", "relative_intensity": 0, "raman_active": false, "kinetic_energy": "Te 49%, In 29%, Bi 23%"}, {"frequency_cm-1": 59, "symmetry": "B1g", "relative_intensity": null, "raman_active": true, "kinetic_energy": "Te 68%, In 32%"}, {"frequency_cm-1": 60, "symmetry": "Eg", "relative_intensity": null, "raman_active": true, "kinetic_energy": "Te 54%, In 37%"}, {"frequency_cm-1": 69, "symmetry": "A1u", "relative_intensity": null, "raman_active": false, "kinetic_energy": "Te 71%, In 28%"}, {"frequency_cm-1": 70, "symmetry": "A2g", "relative_intensity": null, "raman_active": false, "kinetic_energy": "Te 68%, In 28%"}, {"frequency_cm-1": 83, "symmetry": "B2g", "relative_intensity": null, "raman_active": true, "kinetic_energy": "Te 77%, In 23%"}, {"frequency_cm-1": 85, "symmetry": "Eu (⊥ c)", "relative_intensity": 100, "raman_active": false, "kinetic_energy": "Te 56%, Bi 41%"}, {"frequency_cm-1": 87, "symmetry": "A2u (∥ c)", "relative_intensity": 0, "raman_active": false, "kinetic_energy": "Te 82%, In 18%"}, {"frequency_cm-1": 88, "symmetry": "B2u", "relative_intensity": null, "raman_active": false, "kinetic_energy": "Te 100%"}, {"frequency_cm-1": 88, "symmetry": "Eg", "relative_intensity": null, "raman_active": true, "kinetic_energy": "Te 55%, Bi 44%"}, {"frequency_cm-1": 90, "symmetry": "B1u", "relative_intensity": null, "raman_active": false, "kinetic_energy": "Te 100%"}, {"frequency_cm-1": 90, "symmetry": "A2g", "relative_intensity": null, "raman_active": false, "kinetic_energy": "Te 100%"}, {"frequency_cm-1": 93, "symmetry": "Eu (⊥ c)", "relative_intensity": 0, "raman_active": false, "kinetic_energy": "Te 55%, Bi 42%"}, {"frequency_cm-1": 93, "symmetry": "A1g", "relative_intensity": null, "raman_active": true, "kinetic_energy": "Te 99%"}, {"frequency_cm-1": 95, "symmetry": "B1g", "relative_intensity": null, "raman_active": true, "kinetic_energy": "Te 100%"}, {"frequency_cm-1": 95, "symmetry": "Eg", "relative_intensity": null, "raman_active": true, "kinetic_energy": "Te 58%, Bi 40%"}, {"frequency_cm-1": 99, "symmetry": "A1u", "relative_intensity": null, "raman_active": false, "kinetic_energy": "Te 99%"}, {"frequency_cm-1": 100, "symmetry": "B2g", "relative_intensity": null, "raman_active": true, "kinetic_energy": "Te 83%, In 17%"}, {"frequency_cm-1": 100, "symmetry": "A1g", "relative_intensity": null, "raman_active": true, "kinetic_energy": "Bi 87%"}, {"frequency_cm-1": 101, "symmetry": "A2u (∥ c)", "relative_intensity": 0, "raman_active": false, "kinetic_energy": "Te 88%"}, {"frequency_cm-1": 102, "symmetry": "A1u", "relative_intensity": null, "raman_active": false, "kinetic_energy": "Bi 95%"}, {"frequency_cm-1": 107, "symmetry": "B1u", "relative_intensity": null, "raman_active": false, "kinetic_energy": "Te 100%"}, {"frequency_cm-1": 114, "symmetry": "A1g", "relative_intensity": null, "raman_active": true, "kinetic_energy": "Te 88%"}, {"frequency_cm-1": 122, "symmetry": "A2g", "relative_intensity": null, "raman_active": false, "kinetic_energy": "Te 94%"}, {"frequency_cm-1": 123, "symmetry": "B2u", "relative_intensity": null, "raman_active": false, "kinetic_energy": "Te 91%"}, {"frequency_cm-1": 123, "symmetry": "A1u", "relative_intensity": null, "raman_active": false, "kinetic_energy": "Te 93%"}, {"frequency_cm-1": 125, "symmetry": "B1g", "relative_intensity": null, "raman_active": true, "kinetic_energy": "Te 91%"}, {"frequency_cm-1": 132, "symmetry": "A1g", "relative_intensity": null, "raman_active": true, "kinetic_energy": "Te 100%", "motion": "stretches In–Te"}, {"frequency_cm-1": 136, "symmetry": "B1u", "relative_intensity": null, "raman_active": false, "kinetic_energy": "Te 100%", "motion": "stretches In–Te"}, {"frequency_cm-1": 139, "symmetry": "Eu (⊥ c)", "relative_intensity": 0, "raman_active": false, "kinetic_energy": "In 53%, Te 47%", "motion": "stretches In–Te"}, {"frequency_cm-1": 141, "symmetry": "Eg", "relative_intensity": null, "raman_active": true, "kinetic_energy": "Te 50%, In 49%", "motion": "stretches In–Te"}, {"frequency_cm-1": 145, "symmetry": "Eu (⊥ c)", "relative_intensity": 0, "raman_active": false, "kinetic_energy": "In 52%, Te 47%", "motion": "stretches In–Te"}, {"frequency_cm-1": 146, "symmetry": "Eg", "relative_intensity": null, "raman_active": true, "kinetic_energy": "In 50%, Te 49%", "motion": "stretches In–Te"}, {"frequency_cm-1": 150, "symmetry": "A2u (∥ c)", "relative_intensity": 54, "raman_active": false, "kinetic_energy": "In 68%, Te 32%", "motion": "stretches In–Te"}, {"frequency_cm-1": 153, "symmetry": "B2g", "relative_intensity": null, "raman_active": true, "kinetic_energy": "In 63%, Te 37%", "motion": "stretches In–Te"}, {"frequency_cm-1": 162, "symmetry": "Eu (⊥ c)", "relative_intensity": 56, "raman_active": false, "kinetic_energy": "In 51%, Te 47%", "motion": "stretches In–Te"}, {"frequency_cm-1": 168, "symmetry": "Eg", "relative_intensity": null, "raman_active": true, "kinetic_energy": "In 51%, Te 46%", "motion": "stretches In–Te"}, {"frequency_cm-1": 168, "symmetry": "Eu (⊥ c)", "relative_intensity": 2, "raman_active": false, "kinetic_energy": "In 52%, Te 46%", "motion": "stretches In–Te"}, {"frequency_cm-1": 175, "symmetry": "Eg", "relative_intensity": null, "raman_active": true, "kinetic_energy": "In 53%, Te 44%", "motion": "stretches In–Te"}, {"frequency_cm-1": 177, "symmetry": "B1g", "relative_intensity": null, "raman_active": true, "kinetic_energy": "In 59%, Te 41%", "motion": "stretches In–Te"}, {"frequency_cm-1": 179, "symmetry": "B2u", "relative_intensity": null, "raman_active": false, "kinetic_energy": "In 59%, Te 41%", "motion": "stretches In–Te"}, {"frequency_cm-1": 185, "symmetry": "A1u", "relative_intensity": null, "raman_active": false, "kinetic_energy": "In 66%, Te 34%", "motion": "stretches In–Te"}, {"frequency_cm-1": 185, "symmetry": "A2g", "relative_intensity": null, "raman_active": false, "kinetic_energy": "In 65%, Te 35%", "motion": "stretches In–Te"}, {"frequency_cm-1": 195, "symmetry": "B2g", "relative_intensity": null, "raman_active": true, "kinetic_energy": "In 60%, Te 40%", "motion": "stretches In–Te"}, {"frequency_cm-1": 197, "symmetry": "A2u (∥ c)", "relative_intensity": 0, "raman_active": false, "kinetic_energy": "In 70%, Te 30%", "motion": "stretches In–Te"}]}, "structure": {"origin_choice": 2, "cell": {"a": 8.384, "c": 14.371}, "sites": [["Bi", "4e", 0.25, 0.25, 0.1386], ["In", "4c", 0.25, 0.75, 0.75], ["In", "4d", 0.25, 0.75, 0], ["Te", "16k", 0.0588, 0.5751, 0.1258]], "relaxed_in": "r²SCAN+rVV10", "starting_structure": "a guess, made by putting other elements into another crystal's structure, and relaxing or resizing it with learned potentials"}, "ground_state": {"method": "r²SCAN+rVV10", "program": "dft", "energy_above_hull_meV_per_atom": 0, "magnetic_order": "none"}, "notes_on_the_results": {"notes": ["The Born charges, as means over directions and each element's atoms, are 3.37 for Bi, 2.99 for In and −2.34 for Te. A line's dipole needn't follow from the mean Born charges, since their principal values run from 0.03 to 5.04 for Bi, from 1.51 to 3.93 for In and from −3.75 to −1.43 for Te.", "The remaining notes are on the crystal's structure and ground state.", "The ground state's band edges weren't searched for again with spin–orbit coupling, so its gap with that may be too wide."]}, "run_times": {"this_property": ["r²SCAN+rVV10 finite-difference Γ-point phonons with their ground state (28 atoms, 36 k-points): 5.2 min on 16 vCPUs (AMD EPYC).", "r²SCAN DFPT permittivity and Born charges with their ground state (28 atoms, 36 k-points, further k-points of its own for the field's response): 2.4 min on 16 vCPUs (AMD EPYC).", "Together these used 2.0 vCPU-hours."]}}